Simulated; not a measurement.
{"formula": "AgInSeS", "space_group": "Cc", "property": "band gap under pressure", "method": {"name": "r²SCAN+rVV10, from cells of slightly less and more volume with the shape and atoms relaxed, at 0 K", "program": "dft", "known_error": "In our tests of r²SCAN on nine mostly stiff crystals without moments, the gap's dE/d ln V was on average 1.0 eV from the measured one and its dE/dP 7 meV per GPa, though a soft crystal's error per GPa can be many times that."}, "notes": ["The remaining notes are on the crystal's structure and ground state.", "r²SCAN+rVV10 puts Cu's and Ag's filled d levels too high, so such a compound's gap is typically 0.6 to 1.1 eV too narrow, and can close."], "caution": "Some of these results are doubtful; see the notes after them.", "structure": {"cell": {"a": 8.453, "b": 8.484, "c": 7.11, "beta": 126.04}, "sites": [["Ag", "4a", 0, 0.1525, 0], ["In", "4a", 0.0106, 0.3754, 0.5038], ["Se", "4a", 0.132, 0.1186, 0.7454], ["S", "4a", 0.1327, 0.3886, 0.2607]], "relaxed_in": "r²SCAN+rVV10", "starting_structure": "a calculated one from the Open Quantum Materials Database"}, "values": {"gap_slope_with_pressure_meV_per_GPa": null, "gap_slope_with_log_volume_eV": null, "least_direct_gap_slope_with_log_volume_eV": null, "hydrostatic_bulk_modulus_GPa": 51.1}, "ground_state": {"method": "r²SCAN+rVV10", "program": "dft", "energy_above_hull_meV_per_atom": 5, "band_gap_eV": 0.61, "magnetic_order": "none"}, "notes_on_the_results": {"notes": ["With 2% less and more volume (steps of 0.02 in ln V), and the shape and atoms relaxed, the pressure changes by +1.02 and −1.03 GPa, which is a bulk modulus of 51.1 GPa. Each 1% of volume changes a by 0.33%, b by 0.25% and c by 0.31%, and the angles too.", "The r²SCAN+rVV10 gap changes by +59 meV when squeezed and by −40 meV when stretched. Those make no single slope. The squeezed side alone gives a dE/d ln V of −2.97 eV and the stretched side −2.00, and neither counts as a result.", "The least direct gap changes by +59 meV when squeezed and by −40 meV when stretched. Those make no single slope. The squeezed side alone gives a dE/d ln V of −2.97 eV and the stretched side −2.00, and neither counts as a result."]}, "run_times": {"this_property": ["r²SCAN+rVV10 relaxation in a fixed cell, 9 runs (8 atoms, 200 k-points): from 22 s (2 steps) to 2.4 min (6 steps) on 16 vCPUs, summing to 8.5 min.", "r²SCAN+rVV10 single point with band energies, 3 runs (8 atoms, bands at 59 k-points): from 8 s (5×5×5 k-mesh) to 11 s (120 k-points) on 16 vCPUs (AMD EPYC), summing to 29 s.", "Together these used 2.4 vCPU-hours."]}}